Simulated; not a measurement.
{"formula": "Ta2Rh2GaSb", "space_group": "I-42d", "property": "large polarons", "method": {"name": "r²SCAN, by Fröhlich's model and Feynman's solution of it, from the band masses, the Born charges and the vibrations at Γ", "program": "dft", "known_error": "In our tests on six simple semiconductors and halides, the electrons' coupling lay within 20% of the value that follows from measurements in five (listed by Devreese, arXiv:cond-mat/0004497) and was half of it in CuCl (whose measured phonon we took from memory), and holes, edges of d or f bands and compounds of Pb, Bi or Po weren't tested."}, "notes": ["Spin–orbit coupling is left out. Where an edge is made of the levels of Ta or Sb, other than s levels, it can change that carrier's mass severalfold, and the other values change with the mass.", "Masses are in electron masses, at the polar phonons' energy from each band edge, and α is the Fröhlich coupling. The model leaves out short-range forces, which can trap a carrier whatever its α.", "Here k is in the reciprocal vectors of the cell that is given.", "The remaining notes are on the crystal's structure and ground state.", "In an intermetallic compound, boride, carbide or silicide of a transition metal, the gap in r²SCAN can be too wide as well as too narrow."], "caution": "Some of these results are doubtful; see the notes after them.", "structure": {"cell": {"a": 6.063, "c": 12.086}, "sites": [["Ta", "8c", 0, 0, 0.244], ["Rh", "8d", 0.2476, 0.25, 0.125], ["Ga", "4a", 0, 0, 0], ["Sb", "4b", 0, 0, 0.5]], "relaxed_in": "r²SCAN", "starting_structure": "a calculated one from the Open Quantum Materials Database"}, "values": {"electron_frohlich_coupling": 0.199, "electron_polaron_binding_meV": 6.3, "electron_polaron_mass_m_e": 0.32, "hole_frohlich_coupling": 0.286, "hole_polaron_binding_meV": 9.0, "hole_polaron_mass_m_e": 0.68, "mean_longitudinal_polar_phonon_meV": 32}, "ground_state": {"method": "r²SCAN", "program": "dft", "energy_above_hull_meV_per_atom": 21, "magnetic_order": "none"}, "notes_on_the_results": {"notes": ["ε∞ is 18.43 and ε₀ is 26.4, and 1/ε∞ − 1/ε₀, as a mean over directions, is 0.0163. The longitudinal polar modes that screen most lie between 28 and 33 meV.", "Electrons, at Γ: the conductivity mass is 0.31, and α uses ⟨√m⟩² = 0.34. Summed over the polar modes, α is 0.20, and with a mean phonon of 32 meV the length √(ħ/2mω) is 18.8 Å. The polaron is bound by 6.3 meV, and its mass is 0.32. With the band's anisotropy, the coupling is taken to add to the polaron's mass as α = 0.22 would in a round band. By direction and band, the masses run from about 0.23 to 0.98 or more, so one mass stands for them only roughly. Another valley at a point near k = (0, 0, 0.96), 0.05 eV further from the gap, is left out.", "Holes, at Γ: the conductivity mass is 0.64, and α uses ⟨√m⟩² = 0.71, over 2 bands. Summed over the polar modes, α is 0.29, and with a mean phonon of 32 meV the length √(ħ/2mω) is 13.1 Å. The polaron is bound by 9.0 meV, and its mass is 0.68. With the band's anisotropy, the coupling is taken to add to the polaron's mass as α = 0.32 would in a round band. By direction and band, the masses run from about 0.37 to 2.3 or more, so one mass stands for them only roughly.", "With so narrow a calculated gap, ε∞ and a light band's mass can be far off, and the polarons' values with them."]}, "run_times": {"this_property": ["r²SCAN DFPT Γ-point phonons, permittivity and Born charges with their ground state (12 atoms, 5×5×5 k-mesh, further k-points of its own for the field's response): 2.1 min on 16 vCPUs (Intel Xeon).", "r²SCAN single point with band energies, 5 runs (12 atoms, 5×5×5 k-mesh): from 9 s (bands at 3 k-points) to 82 s (bands at 49 k-points) on 4 vCPUs, summing to 3.0 min.", "Together these used 46 vCPU-minutes."]}}